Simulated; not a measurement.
{"series": "The residual resistivity of Cu (fcc) with As on sites of Cu", "what_changes": "their number", "about": "These values are gathered from the members' own records, and the series may have further members that aren't given here. A pair of members is compared in the methods that have both. The methods disagree on it if two put it in opposite orders, each by more than any stated margin, and it's otherwise too close to tell if one is within that margin. Signs are counted likewise. A percentage is null where the mean size is within the margin. Agreement between methods doesn't show that they're right.", "quantities": [{"quantity": "the residual resistivity, in µΩ·cm", "methods_and_checks": ["The Kubo–Greenwood formula on plane-wave DFT in VASP, with our own extrapolation from an added scattering rate η to none, in three random supercells of about 200 sites, with their atoms at rest after relaxations by a learned potential and then PBEsol. The cells' scatter leaves a value unsure by several per cent or more, in all the methods alike, so close members' order is unsure. We didn't calculate whether a crystal would hold so much disorder. We compared about 680 of our results with about 3 defects for each 100 sites, in PBEsol, with the dilute limit by another method and program, which they needn't match exactly. In hosts with ample carriers, about 530 defects with no spin gave a median of 0.99 times that limit, with four fifths between 0.78 and 1.22 times, and all between 0.3 and 2.5. Another 70 weak scatterers, whose limit is under 5 µΩ·cm, gave 0.8 to 2.3 times, and 34 that were run with spin 0.2 to 1.9. In semimetals and other hosts with few carriers, 46 gave 0.1 to 3.3 times. That leaves out the cases that we call unresolved and ten whose guests lay in another place, and no larger amount was compared. The functionals share these errors, so their spread is no bound on them. This method narrowly passed its lab check on crystals. r²SCAN (or PBEsol, for three with moments) was off by a factor of 1.32 on average, where our limit for passing is 1.35, against the measured residual resistivities of 21 crystals with 2 to 26% of vacancies or solutes. It gave 0.6 to 1.3 times the measured value, but 3.5 times for one nitride whose perfect crystal is unstable. It put in the right order all ten pairs that differ only in amount, and whose measured values differ by over 20%. None had interstitials or exchanged atoms, and none was of NiAl, TiN, Ru, Mo, Rh or Ir."], "members": [{"member": "2.9 for each 100 of all its sites", "r²SCAN": 15.2, "PBEsol": 14.7, "LDA": 14.8}, {"member": "12.0 for each 100 of all its sites", "r²SCAN": 60.1, "PBEsol": 56.3, "LDA": 56.3}], "agreement": {"margin": 2.0, "all methods": {"on_each_member's_sign": {"agree": 2, "disagree": 0}, "on_each_pair's_order": {"agree": 1, "disagree": 0}}, "PBEsol against r²SCAN": {"on_each_member's_sign": {"agree": 2, "disagree": 0}, "on_each_pair's_order": {"agree": 1, "disagree": 0}, "mean_difference": -2.15, "mean_absolute_difference_as_percent_of_the_mean_size": 5.7, "mean_absolute_difference_in_changes_between_members_as_percent_of_their_mean_size": 7.3}, "LDA against r²SCAN": {"on_each_member's_sign": {"agree": 2, "disagree": 0}, "on_each_pair's_order": {"agree": 1, "disagree": 0}, "mean_difference": -2.1, "mean_absolute_difference_as_percent_of_the_mean_size": 5.6, "mean_absolute_difference_in_changes_between_members_as_percent_of_their_mean_size": 7.6}}}]}